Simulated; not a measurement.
{"fragment": "cyclo[CH2CH2CH2CH2CH]", "formula": "C5H9", "face": "PtSi(011)", "about": "Part of a network of reactions for the thermal atomic layer deposition of PtSi on itself. The slab was cut from the crystal at rev-vdW-DF2's lattice (a = 5.657, b = 3.626, c = 5.967 Å), and is 8.2 Å thick, with its lowest 50% of atoms held and Si outermost. In rev-vdW-DF2 it had the lowest surface energy of 37 endings of 9 low-index faces that aren't polar, each in its smallest cell, at chemical potentials midway between those of the film's equilibria with its two neighbouring solids. In rev-vdW-DF2's tests of this slab with Cl, CO and an adatom, a finer k-mesh than the energies' moved an energy of adsorption by up to 0.02 eV (1.4%), and more held layers by 0.11 eV (9.7%), where the percentages are of those energies' mean size.", "method": "Plane-wave PAW DFT. rev-vdW-DF2 made the structures and vibrations, from starts that learned potentials proposed, and r²SCAN+rVV10, optB88-vdW and RPBE are single points on those structures. optB88-vdW is close kin to rev-vdW-DF2, so their agreement shows little, and RPBE has no dispersion, so it binds large fragments too weakly. A star marks what is adsorbed. Each fragment is alone in its cell on a clean face, where a film that grows is crowded and rough. Energies are electronic, with no zero-point energy unless they say so. The slab is Pt48Si48, with its lowest 48 atoms held, in a cell of 1.58 nm² by 25 Å, with a dipole correction. Its k-mesh is 2×2 shifted for structures and 2×2 shifted for energies, which are extrapolated from a Gaussian smearing of 0.2 eV. Each energy had a search for lower electronic states. rev-vdW-DF2's also tested for a magnet, and the other methods have spin only where it found one. Free molecules and solids were relaxed in rev-vdW-DF2 too, in cells and meshes of their own, and each method has one cutoff for them and the slab. Atoms count as bonded within 1.22 times the sum of their covalent radii plus 0.1 Å, and hollows of different stacking aren't told apart. Wavenumbers are with the slab held still, so by the reduced mass the stretch of a bond to one of its atoms is too low, by up to about half where that atom is much the lighter.", "search": "The learned potential PET-MAD relaxed 112 starts, which were made by docking it at random sites. It then tried 96 changes to the lowest. Another learned potential relaxed 144 more starts. DFT relaxed 5 of the proposed structures.", "known_errors": ["Against 9 binding energies of H, O and small molecules on Ru, Rh and Ir, derived from measurements, the mean absolute error was 0.33 eV (29% of the mean size) in rev-vdW-DF2, 0.49 (43%) in r²SCAN+rVV10, 0.33 (29%) in optB88-vdW and 0.29 (25%) in RPBE. In rev-vdW-DF2, all of them were too strong. RPBE's error is mostly that of NH₃ and two alkanes, which it binds too weakly or not at all. In rev-vdW-DF2, 7 differences between them of over 0.2 eV (0.61 on average) were 25% off, and 100% had the right sign. So rev-vdW-DF2 missed our pass mark (0.2 eV and 25%, with differences under 50% off and 85% right in sign). Trends between faces are barely tested. No measured case had a halogen, a precursor or a large ligand, or was on Mo or a compound.", "A random 75 early fragments were searched again, about three times as hard and from another seed. In rev-vdW-DF2 that found a state over 0.1 eV lower (3% of a mean formation energy) in 6 of them, by at most 0.8 eV. The larger ones among them had had about 50 to 65 starts on PET-MAD, where later ones have 112."], "first_starts_that_became_something_else_on_PET-MAD": {"cyclo[CH2CH2CH2CHCH]* + H*": 2}, "formation_energy_eV": {"reaction": "5 CH4(g) → cyclo[CH2CH2CH2CH2CH]* + 5.5 H2(g)", "rev-vdW-DF2": 2.58, "r²SCAN+rVV10": 2.87, "optB88-vdW": 2.54, "RPBE": 4.09, "range": "1.55 eV, 51% of their mean size (0.33 eV without RPBE)", "signs": "agree"}, "in_rev-vdW-DF2": {"bonded": "C to 1 Si", "bonds_to_the_slab_Å": {"C1–Si(s)": [1.91]}, "own_bonds_Å": {"C1–C3": 1.55, "C3–C6": 1.55, "C6–C9": 1.54, "C1–C12": 1.54, "C9–C12": 1.53}, "bader_charge_e": -0.58, "bader_charges_e": {"C1": -0.65, "C3": 0.02, "C6": 0.03, "C9": 0.03, "C12": 0.04}, "work_function_eV": {"clean": 5.07, "with_it": 4.73}, "largest_move_of_a_slab_atom_Å": 0.05, "poses_and_their_eV_above_it_on_the_structures_mesh": [["C to 1 Si", 0.0], ["C to 1 Si", 0.02], ["C to 1 Si", 0.06]], "structure_Å": "C1 0.00 0.00 1.88; H2 0.24 1.05 2.13; C3 -1.25 -0.50 2.65; H4 -1.45 0.18 3.50; H5 -2.16 -0.48 2.03; C6 -0.92 -1.93 3.14; H7 -1.71 -2.65 2.88; H8 -0.83 -1.95 4.24; C9 0.43 -2.30 2.49; H10 1.01 -3.02 3.08; H11 0.25 -2.76 1.50; C12 1.13 -0.96 2.30; H13 1.55 -0.61 3.27; H14 1.97 -1.00 1.59; Si(s) -0.29 0.10 -0.01"}, "run_times": ["a search for a fragment's poses with the learned potential PET-MAD (110 atoms): 649 s on 16 vCPUs (Intel Xeon).", "relaxations with a learned potential, and not DFT (110 atoms): 23 s on one shared H100.", "rev-vdW-DF2 relaxation of a slab, 6 runs (96 to 110 atoms): 43 to 920 s each on 16 vCPUs (AMD EPYC, Intel Xeon).", "rev-vdW-DF2 single point on a slab, with a search for lower electronic states, 3 runs (96 to 110 atoms): 25 to 295 s each on 16 vCPUs (AMD EPYC).", "r²SCAN+rVV10 single point on a slab, with a search for lower electronic states, 2 runs (96 to 110 atoms): 137 to 248 s each on 16 vCPUs (AMD EPYC, Intel Xeon).", "optB88-vdW single point on a slab, with a search for lower electronic states, 2 runs (96 to 110 atoms): 42 to 50 s each on 16 vCPUs (AMD EPYC).", "RPBE single point on a slab, with a search for lower electronic states, 2 runs (96 to 110 atoms): 25 to 30 s each on 16 vCPUs (AMD EPYC).", "rev-vdW-DF2 force constants of an adsorbate by finite differences in the DFT code, 3 runs (110 atoms): 567 to 786 s each on 16 vCPUs (AMD EPYC)."]}